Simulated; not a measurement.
{"reaction": "SbH2(iBu) → SbH2 + iBu", "what": "Loss of iBu from dihydrido(isobutyl)antimony as a radical, in the gas", "ligands": {"iBu": "isobutyl"}, "about": "Each species is calculated as one uncharged molecule in vacuum, in its lowest form found, whatever its form in a real solid, liquid or vapour. Molecules are chosen to fill series, and some have never been made.", "series": ["Loss of iBu from MH2(iBu) as a radical, in the gas", "Loss of X from SbH2X as a radical, in the gas", "Loss of iBu from Sb(iBu)Z2 as a radical, in the gas"], "method": {"program": "The DFT code, in Gaussian basis sets, with all electrons and scalar relativity (X2C).", "structures": "Shapes, conformers and spins were searched with the learned potential OrbMol-v2. The lowest few of each spin were then relaxed in PBE0-D3(BJ), which also gave the harmonic vibrations. That used x2c-TZVPPall on C and H, and the energies' basis on other atoms.", "energies": "Single points on those structures, each with a search for lower electronic states, in x2c-TZVPPall (quadruple zeta from K on) with added diffuse functions, and with no counterpoise correction. Open shells are unrestricted, and so is a singlet where that lowers it. Each species has the spin that is lowest in ωB97M-V, which is the main method. ωB97M(2) is a double hybrid.", "CCSD(T)": "On restricted Hartree–Fock orbitals, in x2c-TZVPPall, plus MP2's change on going to x2c-QZVPPall with added diffuse functions. Hf to Hg instead have cc-pwCVTZ-PP and cc-pwCVQZ-PP, with core potentials. The valence is correlated, with any shells just under it, and the rest is frozen. It isn't extrapolated to a complete basis.", "thermal_terms": "An ideal gas at 1 bar, of rigid rotors with PBE0-D3(BJ)'s unscaled harmonic vibrations. The entropy of modes under about 100 cm⁻¹ is damped by Grimme's formula. Only one conformer counts, so entropies and free energies of floppy molecules are rough. All the methods share these terms, and the spin–orbit shift.", "charges_and_bond_orders": "Intrinsic charges and spin populations come from the DFT code's own form of intrinsic atomic orbitals, and bond orders are Wiberg–Mayer indices in similar orbitals.", "spin_orbit_coupling": "Its shift is that of self-consistent two-component PBE0, in a triple-zeta basis with spin–orbit core potentials on heavy atoms. A light degenerate radical has its first-order lowering instead, and a free F, Cl or Br atom has its hydride's shift plus that lowering (an atom's from the DFT code's built-in PBE atom)."}, "check_against_measurements": "On 36 measured main-group bond enthalpies (nearly all to H, halogens or alkyls, and none of them to Ga or In), ωB97M-V is off by a mean of 10 kJ/mol (3.1%), and passes the marks that were set beforehand. Its changes between like molecules are 18% off, and 40 of the 40 clear ones have the right sign. The other methods' mean errors are PBE0-D3(BJ) 4.7% on 39, r²SCAN-D4 5.4% on 39, ωB97M(2) 3.3%, CCSD(T) 3.3% on 38. Cases that the two ωB97M functionals were probably fitted to don't count for those.", "check_of_the_search": "Of 139 random reactions that were searched again, with 2.5 times the effort and other random starts, 0 of 263 species and 2 of 32 saddles came out over 4 kJ/mol lower. The largest fall in a barrier was 41 kJ/mol (13%). The reaction enthalpies moved by a mean of 0.1 kJ/mol (0.04%). That leaves out 1 whose repeat hadn't ended.", "products_less_reactants": {"enthalpy_at_298_K_kJ_per_mol": {"ωB97M-V": 226.2, "PBE0-D3(BJ)": 222.3, "r²SCAN-D4": 205.1, "ωB97M(2)": 235.1, "CCSD(T)": 230.4}, "agreement": "The 5 values agree on its sign. They span 30 kJ/mol, or 13% of ωB97M-V's.", "its_parts_kJ_per_mol": {"ωB97M-V electronic energy": 242.4, "spin–orbit shift": -0.8, "PBE0-D3(BJ) zero-point energy": -20.3, "heating to 298 K": 5.0}, "PBE0-D3(BJ)_entropy_at_298_K_J_per_mol_K": 173, "ωB97M-V_Gibbs_energy_at_1_bar_kJ_per_mol": {"298 K": 175, "500 K": 139, "700 K": 103}, "D3(BJ)_dispersion's_part_of_PBE0's_value_kJ_per_mol": 11.9}, "the_broken_bond_in_PBE0-D3(BJ)": {"ligand": "iBu", "distances_Å": {"Sb–C": 2.173}, "bond_order": 0.95, "relaxed_force_constant_N_per_m": 194, "ligand's_intrinsic_charge_e": -0.18, "ligand's_Bader_charge_e": -0.3, "electronic_energy_to_part_the_unrelaxed_fragments_kJ_per_mol": 268, "their_relaxation_afterwards_kJ_per_mol": {"the rest": 0, "the ligand": -30}}, "ceilings_on_the_rate": {"method": "A rough ceiling, as no path was searched: the equilibrium constant, times the rate at which the two products would rejoin if every collision of hard spheres 5 Å across did so, and at most kT/h. A barrier to rejoining, a change of spin or the need to line up makes the real rate lower, perhaps by powers of ten. It's the forward rate alone, in the high-pressure limit, so a small molecule at a reactor's pressure can be far slower, and a surface far faster. The rates aren't checked against measurements, and an error of 10 kJ/mol changes one 8-fold at 300 °C. The methods share their entropies, whose error can be tenfold too, and isn't in the spread.", "200 °C": {"log10_of_the_rate_per_s": {"ωB97M-V": -6.1, "PBE0-D3(BJ)": -5.6, "r²SCAN-D4": -3.7, "ωB97M(2)": -7.0, "CCSD(T)": -6.5}, "spread_across_methods_in_powers_of_ten": 3.3, "in_ωB97M-V": {"set_by": "the products' parting", "ΔH_kJ_per_mol": 226, "log10_of_the_prefactor_of_exp(−ΔH/RT)_per_s": 18.9}}, "300 °C": {"log10_of_the_rate_per_s": {"ωB97M-V": -1.7, "PBE0-D3(BJ)": -1.4, "r²SCAN-D4": 0.2, "ωB97M(2)": -2.5, "CCSD(T)": -2.1}, "spread_across_methods_in_powers_of_ten": 2.7, "in_ωB97M-V": {"set_by": "the products' parting", "ΔH_kJ_per_mol": 226, "log10_of_the_prefactor_of_exp(−ΔH/RT)_per_s": 18.9}}, "400 °C": {"log10_of_the_rate_per_s": {"ωB97M-V": 1.3, "PBE0-D3(BJ)": 1.6, "r²SCAN-D4": 3.0, "ωB97M(2)": 0.7, "CCSD(T)": 1.0}, "spread_across_methods_in_powers_of_ten": 2.3, "in_ωB97M-V": {"set_by": "the products' parting", "ΔH_kJ_per_mol": 225, "log10_of_the_prefactor_of_exp(−ΔH/RT)_per_s": 18.8}}}, "species": [{"species": "SbH2(iBu)", "name": "dihydrido(isobutyl)antimony", "formula": "C4H11Sb", "spin": "singlet", "starts_relaxed": {"by the learned potential": 32, "by DFT, until clearly higher": 3}, "in_PBE0-D3(BJ)": {"bonds_to_the_centre": [{"ligand": "H", "count": 2, "distances_Å": {"Sb–H": 1.711}, "bond_order": 0.97, "relaxed_force_constant_N_per_m": 224, "ligand's_intrinsic_charge_e": -0.1}, {"ligand": "iBu", "count": 1, "distances_Å": {"Sb–C": 2.173}, "bond_order": 0.95, "relaxed_force_constant_N_per_m": 194, "ligand's_intrinsic_charge_e": -0.18}], "angles_degrees": {"C–Sb–H": [93, 95], "H–Sb–H": [91]}, "centre's_charge_e": {"intrinsic": 0.39, "Bader": 0.98}, "dipole_moment_D": 1.06, "highest_filled_level_eV": -6.89, "orbital_gap_eV": 6.41, "zero_point_energy_kJ_per_mol": 355.0, "entropy_at_298_K_J_per_mol_K": 375, "strongest_harmonic_infrared_bands_[cm⁻¹,km/mol]": [[833, 32], [1950, 350], [3035, 47], [3106, 44], [3119, 85]], "atoms_Å": "Sb 0.000 0.000 0.000; H 1.122 -1.193 -0.498; H 1.253 1.148 0.206; C -1.039 2.978 -1.479; C -1.525 1.690 -2.127; C -1.906 1.935 -3.582; C -0.483 0.583 -2.037; H -1.779 3.774 -1.580; H -0.837 2.850 -0.413; H -0.113 3.319 -1.951; H -2.425 1.360 -1.594; H -2.282 1.024 -4.053; H -2.679 2.702 -3.665; H -1.038 2.272 -4.154; H -0.843 -0.326 -2.523; H 0.442 0.879 -2.537"}}, {"species": "SbH2", "name": "antimony dihydride", "formula": "H2Sb", "spin": "doublet", "⟨S²⟩_in_ωB97M-V": 0.754, "starts_relaxed": {"by the learned potential": 8, "by DFT, until clearly higher": 3}, "in_PBE0-D3(BJ)": {"bonds_to_the_centre": [{"ligand": "H", "count": 2, "distances_Å": {"Sb–H": 1.712}, "bond_order": 0.99, "relaxed_force_constant_N_per_m": 225, "ligand's_intrinsic_charge_e": -0.09}], "angles_degrees": {"H–Sb–H": [90]}, "centre's_charge_e": {"intrinsic": 0.17, "Bader": 0.66}, "centre's_intrinsic_spin_population": 1.05, "dipole_moment_D": 0.24, "highest_filled_level_eV": -6.38, "orbital_gap_eV": 3.27, "zero_point_energy_kJ_per_mol": 28.4, "entropy_at_298_K_J_per_mol_K": 235, "strongest_harmonic_infrared_bands_[cm⁻¹,km/mol]": [[839, 34], [1955, 329]], "atoms_Å": "Sb 0.000 0.000 0.000; H -0.379 -0.362 1.630; H 1.387 -0.999 0.090"}}, {"species": "iBu", "name": "isobutyl radical", "formula": "C4H9", "smiles": "[CH2]C(C)C", "spin": "doublet", "⟨S²⟩_in_ωB97M-V": 0.753}], "run_times": ["search over shapes, conformers and spins, with the learned potential OrbMol-v2, 3 runs (3 to 16 atoms): 14 to 86 s each on 4 vCPUs (AMD EPYC).", "PBE0-D3(BJ) relaxations and vibrations, in the DFT code (16 atoms): 146 s on 8 vCPUs (AMD EPYC).", "single points in four functionals, with PBE0's charges and bond orders, in the DFT code (16 atoms): 86 s on 8 vCPUs (AMD EPYC).", "PBE0-D3(BJ) relaxations and vibrations, in the DFT code, 2 runs (3 to 13 atoms): 41 to 43 s each on 4 vCPUs (AMD EPYC).", "single points in four functionals, with PBE0's charges and bond orders, in the DFT code, 2 runs (3 to 13 atoms): 16 to 35 s each on 4 vCPUs (AMD EPYC).", "PBE0 single points without and with spin–orbit coupling, in the DFT code, 3 runs (3 to 16 atoms): 6 to 27 s each on 4 vCPUs (AMD EPYC).", "CCSD(T) in a triple-zeta basis, and MP2 in a quadruple-zeta one, in the DFT code (16 atoms): 68 s on 16 vCPUs (AMD EPYC).", "CCSD(T) in a triple-zeta basis, and MP2 in a quadruple-zeta one, in the DFT code (3 atoms): 6 s on 4 vCPUs (AMD EPYC).", "CCSD(T) in a triple-zeta basis, and MP2 in a quadruple-zeta one, in the DFT code (13 atoms): 80 s on 8 vCPUs (AMD EPYC).", "PBE0-D3(BJ) single points of the two unrelaxed fragments, in the DFT code (3 atoms): 8 s on 4 vCPUs (AMD EPYC)."]}